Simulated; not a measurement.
{"formula": "LaRuPdSi2", "space_group": "I-4m2", "property": "Bader charges", "method": {"name": "r²SCAN, with Bader's analysis of the density", "program": "our DFT code", "known_error": "In our tests on over 100 crystals, our DFT code's and VASP's mean charges of an element differed by 0.01 e in the median, and by about 0.3 e at most, in perchlorates, where our DFT code's match a calculation with all the electrons."}, "notes": ["A Bader charge is not an oxidation state: in a salt it's usually smaller, and in an alloy it also counts how the atoms share the space.", "Our own script averages the atoms' charges, and gives any maximum of the density on a bond between two like atoms of a non-metal or metalloid to those atoms.", "Electrons between the atoms, as in an electride, count as an atom's unless the density has a maximum there."], "values": {"mean_charges_e": {"La": 1.55, "Ru": -0.81, "Pd": -0.85, "Si": 0.06}, "mean_basin_volumes_Å3": {"La": 20.5, "Ru": 19.2, "Pd": 18.6, "Si": 15.5}}, "structure": {"cell": {"a": 4.143, "c": 10.418}, "sites": [["La", "2a", 0, 0, 0], ["Ru", "2c", 0, 0.5, 0.25], ["Pd", "2d", 0, 0.5, 0.75], ["Si", "4e", 0, 0, 0.3719]], "relaxed_in": "r²SCAN", "starting_structure": "a calculated one from the Open Quantum Materials Database"}, "ground_state": {"method": "r²SCAN", "program": "our DFT code", "energy_above_hull_meV_per_atom": 44, "magnetic_order": "none"}, "run_times": {"this_property": ["Our DFT code, r²SCAN single point with Bader charges (5 atoms, 972 k-points): 20 s on 4 vCPUs (AMD EPYC)."]}}